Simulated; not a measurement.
{"formula": "La2Pt3Ga4Al", "space_group": "P-4m2", "property": "plasma frequency and Fermi velocity", "method": {"name": "r²SCAN", "program": "The DFT code and BoltzTraP2 26.3.1", "known_error": "In our tests on 28 metals, its plasma frequencies missed the measured ones by 13% in the median and were mostly too high, most of all in the magnets Fe and FeSn, at 1.7 and 2.6 times the measured."}, "notes": ["BoltzTraP2 interpolated the bands from 680 irreducible k-points. The sums over the Fermi surface are at 300 K, without spin–orbit coupling. The plasma frequency is Drude's, unscreened. All electrons are taken to have one mean free path λ, which isn't calculated. Correlations that make electrons heavier are left out."], "values": {"plasma_frequency_eV": 4.35, "rms_fermi_velocity_1e5_m_per_s": 5.13, "resistivity_times_mean_free_path_1e-16_ohm_m2": 14.5, "lowest_plasma_frequency_eV": 2.68, "highest_plasma_frequency_eV": 4.98, "resistivity_times_mean_free_path_along_best_axis_1e-16_ohm_m2": 11.2, "resistivity_times_mean_free_path_along_worst_axis_1e-16_ohm_m2": 35.3}, "structure": {"cell": {"a": 4.287, "c": 10.708}, "sites": [["La", "2g", 0, 0.5, 0.2557], ["Pt", "1a", 0, 0, 0], ["Pt", "2g", 0, 0.5, 0.6284], ["Ga", "1c", 0.5, 0.5, 0.5], ["Ga", "1d", 0, 0, 0.5], ["Ga", "2g", 0, 0.5, 0.8627], ["Al", "1b", 0.5, 0.5, 0]], "relaxed_in": "r²SCAN", "starting_structure": "a calculated one from the Alexandria database"}, "ground_state": {"method": "r²SCAN", "program": "dft", "energy_above_hull_meV_per_atom": 51, "magnetic_order": "none"}, "notes_on_the_results": {"notes": ["The plasma frequency is 4.98 eV in the ab plane and 2.68 along c, with a root mean square of 4.35. On their own k-mesh, these sums have 0.54 states per eV and atom at the Fermi level.", "The resistivity times λ is 11.2 × 10⁻¹⁶ Ω m² in the ab plane and 35.3 along c, with a harmonic mean of 14.5."]}, "run_times": {"this_property": ["r²SCAN single point with band energies (10 atoms, 256 k-points, bands at 50 k-points): 25 s on 4 vCPUs (AMD EPYC).", "r²SCAN single point with band energies, 6 runs (10 atoms, 256 k-points): from 12 s (bands at 112 k-points) to 32 s (bands at 320 k-points) on 16 vCPUs (AMD EPYC), summing to 2.5 min.", "BoltzTraP2, band interpolation and Boltzmann transport, 4 runs (10 atoms, 7 bands): from 6 s (112 irreducible k-points) to 9 s (680 irreducible k-points) on 4 vCPUs (Intel Xeon), summing to 29 s.", "Together these used 44 vCPU-minutes."]}}